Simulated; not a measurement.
{"material": "a (111) superlattice of rock-salt MgO and BeO, with 2 and 1 planes of cations in turn, stress-free", "wanted": "its energy against competing phases", "series": ["a (hkl) superlattice of rock-salt MgO and BeO, with 2 and 1 planes of cations in turn, stress-free: the layers' plane changes", "a (111) superlattice of rock-salt MgO and BeO, stress-free: the number of planes of each changes", "a (111) superlattice of rock-salt MgO and another oxide, with 2 and 1 planes of cations in turn, stress-free: that oxide changes"], "method": "Plane-wave PAW DFT in VASP 6.6.1 (a patched build, r10), at 0 K and without spin, in a neutral periodic cell, Mg₈Be₄O₁₂. It has a cutoff of 600 eV, mostly the GW potentials, a correction for Pulay stress, and 9 k-points, moved a quarter of a step off Γ. The learned potential PET-MAD searched for distortions from 34 shaken starts, and PBEsol relaxed its lowest minimum. Each functional relaxed the atoms and the lattice itself, and went on downhill wherever a vibration at Γ was unstable, alone or with a strain, whose stiffness was taken from the learned potential. So only distortions with this cell's period were tried. PBEsol then relaxed the cell again from the lowest minimum of at least eight more searches, each four times as long as the first and from another seed. None ended in another form of this phase that was clearly lower. Lower forms may remain. Each other phase has its own search and relaxations, in a cell and on a k-mesh of its own. The wurtzite cell had no test of its vibrations in DFT. HSE06's energies are for the r²SCAN+rVV10 structures, as PBEsol's on a fine k-mesh plus the hybrid's change from it on a coarse one.", "definitions": "A formula unit is that of the undoped host, MgO, with its share of any added or missing atoms. Energies have no zero-point or thermal part, and no surfaces. A cell's framework is the bonds of the cations on Mg's sites, up to 1.3 times each one's mean length. The cell counts as its phase while it keeps most of the ideal framework's bonds, gains few others, and keeps roughly its shape, so it may be tilted, distorted, or rebuilt around a dopant. Coordinations are Hoppe's effective ones. Wurtzite includes its flattened form, in which each atom has five bonds. Other compounds of these elements, which weren't tried, may lie lower.", "known_errors": ["Against measurements, where the first method is judged by marks that were set beforehand.", "Whether (Be,Mg)O films grow as rock salt or as wurtzite, in r²SCAN+rVV10, PBEsol, the LDA and HSE06: it's right in 2, 2, 2 and 2 of 2 (mark 100%). That passes.", "No superlattice has a check against measurements.", "No energy of splitting has a check against measurements.", "In four cases, finer k-meshes moved these energies by up to 1.5 meV per formula unit (6% of that difference), and HSE06's by up to 4 meV (1% of that one).", "The learned potential slightly favours polar forms. Of the first 135 cells that were searched again from another seed, two ended lower, by 1 and 4 meV per formula unit. "], "doubts": ["Some of these results are doubtful; see the notes after them."], "a_formula_unit_could_split_into": {"rock-salt MgO": 0.667, "wurtzite BeO": 0.333}, "its energy over the compounds into which it could split, in meV per formula unit": {"r²SCAN+rVV10": 347.6, "PBEsol": 343.7, "LDA": 367.9, "HSE06": 339.1, "methods_agree_on_the_sign": "yes"}, "each_phase_in_r²SCAN+rVV10": {"rock-salt": {"space_group": "Pc", "a_b_c_A": [4.19, 4.178, 4.178], "volume_per_formula_unit_A3": 18.27, "mean_bond_A_and_coordination": {"Mg": [2.056, 5.2], "Be": [1.565, 2.9]}, "framework's_bonds": {"ideal": 72, "lost": 12, "new": 0}, "largest_shift_from_an_ideal_site_A": 1.07, "HSE06_gap_eV": 6.03}, "rock-salt MgO": {"space_group": "Fm-3m", "a_b_c_A": [4.187, 4.187, 4.187], "volume_per_formula_unit_A3": 18.35, "mean_bond_A_and_coordination": {"Mg": [2.093, 6.0]}, "framework's_bonds": {"ideal": 48, "lost": 0, "new": 0}, "largest_shift_from_an_ideal_site_A": 0.0, "HSE06_gap_eV": 6.66}, "wurtzite BeO": {"space_group": "P6_3mc", "a_b_c_A": [2.691, 2.691, 4.37], "volume_per_formula_unit_A3": 13.7, "mean_bond_A_and_coordination": {"Be": [1.645, 4.0]}, "framework's_bonds": {"ideal": 16, "lost": 0, "new": 0}, "largest_shift_from_an_ideal_site_A": 0.03, "HSE06_gap_eV": 9.6}}, "notes_on_the_results": {"doubts": ["From some starts the learned potential relaxed the rock-salt cell into another structure, which it put about 68 meV per formula unit lower, so that cell is probably only metastable.", "The rock-salt cell is far from the ideal phase, since no element of its cations has a mean coordination of over 5.2."]}, "run_times": ["a search with the learned potential PET-MAD, 3 runs (8 to 24 atoms): 26 to 120 s each on 16 vCPUs (AMD EPYC).", "PBEsol relaxation in VASP, 8 runs (8 to 24 atoms): 9 to 306 s each on 16 vCPUs (AMD EPYC, Intel Xeon).", "PBEsol forces on displaced atoms in VASP, 5 runs (16 to 24 atoms): 86 to 1,189 s each on 16 vCPUs (AMD EPYC).", "r²SCAN+rVV10 relaxation in VASP, 3 runs (8 to 24 atoms): 57 to 439 s each on 16 vCPUs (AMD EPYC, Intel Xeon).", "PBEsol permittivity and Born charges by perturbation theory in VASP, 3 runs (16 to 24 atoms): 111 to 337 s each on 16 vCPUs (AMD EPYC, Intel Xeon).", "r²SCAN+rVV10 forces on displaced atoms in VASP, 3 runs (16 to 24 atoms): 359 to 699 s each on 16 vCPUs (AMD EPYC).", "r²SCAN+rVV10 relaxation under constant forces in VASP, 2 runs (24 atoms): 288 to 494 s each on 16 vCPUs (Intel Xeon).", "PBEsol relaxation under constant forces in VASP, 2 runs (24 atoms): 55 to 68 s each on 16 vCPUs (AMD EPYC, Intel Xeon).", "LDA relaxation in VASP, 3 runs (8 to 24 atoms): 5 to 234 s each on 16 vCPUs (AMD EPYC, Intel Xeon).", "LDA forces on displaced atoms in VASP, 3 runs (16 to 24 atoms): 42 to 296 s each on 16 vCPUs (AMD EPYC, Intel Xeon).", "LDA permittivity and Born charges by perturbation theory in VASP (24 atoms): 216 s on 16 vCPUs (AMD EPYC).", "LDA relaxation under constant forces in VASP, 2 runs (24 atoms): 47 to 84 s each on 16 vCPUs (AMD EPYC, Intel Xeon).", "a search with the learned potential PET-MAD, 8 runs (24 atoms): 109 to 155 s each on 32 vCPUs (AMD EPYC).", "r²SCAN+rVV10 levels on a fine mesh in VASP (24 atoms): 234 s on 16 vCPUs (AMD EPYC).", "PBEsol levels on a fine mesh in VASP, 4 runs (8 to 24 atoms): 25 to 123 s each on 16 vCPUs (AMD EPYC, Intel Xeon).", "LDA levels on a fine mesh in VASP (24 atoms): 144 s on 16 vCPUs (AMD EPYC).", "HSE06 single point in VASP, 3 runs (8 to 24 atoms): 30 to 196 s each on 32 vCPUs (AMD EPYC).", "dielectric-dependent hybrid single point in VASP (24 atoms): 139 s on 32 vCPUs (Intel Xeon).", "a relaxation with the learned potential PET-MAD (24 atoms): 54 s on 8 vCPUs (Intel Xeon)."]}